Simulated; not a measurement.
{"formula": "ScCo4Ga3", "space_group": "P4/mmm", "property": "relaxed structure and formation energy", "method": {"name": "r²SCAN", "program": "dft", "known_error": "On magnetic metals in our tests, it missed measured formation enthalpies by 0.08 eV per atom and volumes by 2% on average. Its competing phases and elements may have used one too. Put on one zero, their energies agreed within 0.13 meV per atom in nine of ten, but about one magnetic run in fifty ended in another state."}, "notes": ["A learned potential took the relaxation's first steps, and DFT finished it. No distortion of lower symmetry was looked for, except any that an order of spins or orbitals brings, so the crystal may be unstable against one.", "The hull is built from a list of measured and predicted phases of these elements, in the same method. Most of those were relaxed by a learned potential and then loosely by DFT, which in a few left the potential's cell as it was.", "In our tests the cohesive energies of 22 transition metals missed by 0.4 eV per atom on average, and a compound carries its elements' errors in proportion.", "The states at the Fermi level are averaged over about 0.1 eV.", "A label such as Ga1 counts that element's sites, in the structure's order.", "The formation energy is relative to hcp Sc (ferromagnetic in r²SCAN, unlike the real metal; the moments lower that metal by about 40 meV per Sc atom), ferromagnetic fcc Co (lower in r²SCAN than its usual form) and α-Ga.", "Our list of phases has no other structure of this formula, so none was compared.", "r²SCAN puts the magnetic metals Cr, Fe and Co too low in energy beside many of their compounds, so one that has been made can seem unstable, most of all where that element is among its competing phases. In our tests, the formation energies of CoSb, Co₂P, Zr₂Co, HfCo₂, FeGe, FeSi and Cr₃Si lay about 0.1 to 0.2 eV per atom above measured ones, but those of Pt's alloys with Cr or Fe (CrPt₃, FePt, FePt₃ and Fe₃Pt) lay about as far below.", "r²SCAN can give a metal moments that are too large, or that the real one lacks, and can choose the wrong order."], "values": {"formation_energy_eV_per_atom": -0.282, "energy_above_hull_meV_per_atom": 35, "cohesive_energy_eV_per_atom": 4.21, "band_gap_eV": 0.0, "states_at_fermi_level_per_eV_per_atom": 0.32, "unenhanced_sommerfeld_coefficient_mJ_per_K2_per_mol_of_atoms": 0.76, "density_g_per_cm3": 8.15, "volume_Å3_per_atom": 12.47, "magnetic_order": "antiferromagnetic", "kind_of_order_is_decided_in_this_method": true, "net_moment_μB_per_formula_unit": 0.0, "dimensions_of_bonding": 3, "is_polar": false, "nearest_neighbours_Å": {"Co–Ga": 2.48, "Sc–Co": 2.59}, "neighbours": {"Sc": "8 Co at 2.59 Å and 6 Ga (2 at 2.89 and 4 at 2.94 Å)", "Co": "6 Ga (4 at 2.48 and 2 at 2.59 Å), 2 Sc at 2.59 Å and 5 Co (1 at 2.69 and 4 at 2.94 Å)", "Ga1": "8 Co at 2.48 Å and 2 Sc at 2.89 Å", "Ga2": "8 Co at 2.59 Å, 2 Ga at 2.89 Å and 4 Sc at 2.94 Å", "Ga3": "8 Co at 2.48 Å and 6 Ga (2 at 2.89 and 4 at 2.94 Å)"}, "lowest_mixture_of_other_formulas": [{"formula": "ScCo6Ga6", "space_group": "Immm", "share_of_atoms": 0.5, "formation_energy_eV_per_atom": -0.296, "structure_is_by_analogy": true}, {"formula": "Sc3CoGa5", "space_group": "P-62m", "share_of_atoms": 0.26, "formation_energy_eV_per_atom": -0.651, "structure_is_by_analogy": true}, {"formula": "Co", "share_of_atoms": 0.24}], "energy_above_that_mixture_meV_per_atom": 35}, "structure": {"cell": {"a": 4.157, "c": 5.773}, "sites": [["Sc", "1a", 0, 0, 0], ["Co", "4i", 0, 0.5, 0.2669], ["Ga", "1b", 0, 0, 0.5], ["Ga", "1c", 0.5, 0.5, 0], ["Ga", "1d", 0.5, 0.5, 0.5]], "relaxed_in": "r²SCAN", "before_relaxation": {"source": "a calculated one from the Alexandria database", "space_group": "P4/mmm", "cell": {"a": 4.101, "c": 6.005}, "sites": [["Sc", "1a", 0, 0, 0], ["Co", "4i", 0, 0.5, 0.2658], ["Ga", "1b", 0, 0, 0.5], ["Ga", "1c", 0.5, 0.5, 0], ["Ga", "1d", 0.5, 0.5, 0.5]]}}, "notes_on_the_results": {"notes": ["The relaxed crystal is itself among the listed phases, one from Alexandria."]}, "run_times": {"relaxation_and_ground_state": ["The learned potential PET-OMat, first guess at the structure, which DFT may not use (8 atoms): 10 s on 4 vCPUs (AMD EPYC).", "r²SCAN single point, 16 runs (8 atoms): from 9 s (490 k-points, light settings) to 42 s (864 k-points, spin-polarised) on 4 vCPUs (AMD EPYC), summing to 6.3 min.", "r²SCAN single point, 9 runs (16 atoms, spin-polarised): from 9 s (256 k-points, light settings) to 31 s (432 k-points) on 16 vCPUs (AMD EPYC), summing to 2.2 min.", "r²SCAN relaxation, 4 runs (spin-polarised, 6 steps): from 12 s (8 atoms, 392 k-points) to 26 s (16 atoms, 200 k-points) on 16 vCPUs (AMD EPYC), summing to 67 s.", "r²SCAN single point, with its SCF unconverged (8 atoms, 490 k-points, spin-polarised, light settings): 6.9 min on 4 vCPUs (AMD EPYC).", "r²SCAN single point, 3 runs (spin-polarised, light settings): from 18 s (16 atoms, 256 k-points) to 69 s (8 atoms, 490 k-points) on 16 vCPUs (AMD EPYC), summing to 1.9 min.", "r²SCAN single point (8 atoms, 490 k-points, spin-polarised, light settings): 3.4 min on 4 vCPUs (AMD EPYC).", "r²SCAN single point with band energies (8 atoms, 864 k-points, bands at 207 k-points, spin-polarised): 23 s on 16 vCPUs (AMD EPYC).", "Together these used 2.6 vCPU-hours."]}}